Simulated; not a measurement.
{"material": "amorphous Al₉₄Mg₆ oxynitride with 50% N", "nominal_atomic_percent": {"Al": 43.2, "Mg": 2.76, "N": 27.02, "O": 27.02}, "how_its_cells_were_made": "The learned potential PET-MAD-S 1.6 cooled 6 melts of about 99 atoms (starting temperature 3300 to 3900 K) at 73 to 250 K/ps, with its pressure corrected to DFT's, to 45% of their starting temperature, and then to 300 K in a few ps. VASP, in r²SCAN+rVV10 without spin, then relaxed each glass's atoms and volume at 0 K. Springs kept the hot anions from pairing. So fast a quench leaves more disorder than a real glass has, and the composition may really crystallise or unmix.", "cell": "Number 2 of 6. One cell's values scatter about the glass's.", "atoms_in_the_cell": {"Al": 43, "Mg": 3, "N": 27, "O": 27}, "structure": {"method": "A learned potential's quench, last relaxed in r²SCAN+rVV10 by our DFT code.", "cubic_cell_side_angstrom": 10.44, "positions_angstrom": {"Al": [[2.4, 0.43, 6.04], [4.24, 4.22, 7.67], [9.35, 5.47, 10.29], [8.89, 1.46, 9.57], [2.79, 4.61, 3.47], [0.53, 9.78, 8.47], [0.18, 8.5, 1.07], [0.87, 2.49, 7.55], [8.84, 4.97, 7.33], [7.51, 3.64, 1.14], [5.62, 7.98, 9.84], [3.23, 7.41, 2.26], [8.93, 0.35, 7.2], [6.18, 5.86, 1.54], [6.42, 10.04, 8.67], [0.95, 5.91, 1.39], [1.28, 4.81, 8.62], [3.4, 6.55, 9.66], [6.69, 1.47, 3.42], [3.52, 9.74, 8.47], [1.89, 0.52, 0.4], [8.95, 9.64, 3.49], [1.61, 3.44, 0.74], [0.29, 7.18, 3.87], [6.93, 2.72, 8.44], [8.6, 6.89, 2.0], [5.38, 8.35, 6.71], [10.14, 1.66, 4.81], [4.6, 10.29, 1.05], [9.85, 7.82, 6.14], [2.16, 7.47, 6.93], [8.92, 4.25, 3.55], [5.97, 8.58, 3.39], [0.73, 4.74, 5.61], [5.22, 1.36, 6.68], [3.95, 3.16, 5.15], [7.58, 9.87, 1.25], [8.23, 7.53, 8.06], [6.55, 3.82, 5.6], [4.53, 2.96, 1.8], [3.64, 1.09, 3.23], [3.64, 2.31, 9.29], [4.56, 6.36, 5.1]], "Mg": [[1.54, 9.83, 3.28], [7.65, 6.82, 4.72], [9.71, 1.61, 1.94]], "N": [[5.01, 10.1, 7.37], [7.13, 10.08, 3.13], [5.19, 1.27, 2.14], [7.93, 5.44, 0.99], [8.94, 8.7, 1.73], [9.3, 8.21, 4.51], [3.79, 6.13, 3.44], [2.42, 3.33, 8.28], [5.88, 7.78, 5.05], [5.15, 2.62, 8.22], [7.57, 0.95, 8.3], [9.49, 8.91, 7.65], [3.57, 2.94, 3.37], [6.11, 9.65, 0.07], [5.95, 2.13, 5.1], [0.9, 6.74, 5.69], [6.57, 8.14, 8.24], [8.12, 2.77, 2.63], [1.36, 7.95, 2.52], [4.88, 4.63, 5.94], [3.41, 0.54, 9.81], [2.03, 9.46, 7.34], [0.07, 4.24, 7.28], [0.52, 4.6, 10.3], [9.86, 5.81, 2.95], [10.32, 0.48, 3.43], [10.3, 1.12, 8.4]], "O": [[7.96, 3.05, 9.9], [7.51, 3.83, 7.17], [8.64, 0.68, 0.61], [3.92, 8.22, 9.29], [8.69, 5.97, 8.79], [8.54, 6.58, 6.52], [5.18, 6.74, 0.49], [1.03, 1.55, 6.01], [7.59, 4.83, 4.6], [2.96, 10.42, 4.45], [0.89, 9.56, 10.26], [10.23, 6.93, 0.41], [3.84, 7.35, 6.49], [1.94, 6.47, 8.42], [2.58, 6.54, 0.77], [5.8, 4.11, 1.5], [4.39, 5.41, 8.86], [4.49, 8.78, 2.28], [0.83, 1.88, 0.75], [1.63, 4.45, 2.2], [8.78, 0.98, 5.64], [3.36, 3.09, 0.47], [2.33, 4.27, 5.16], [2.73, 0.23, 1.9], [10.14, 3.51, 4.63], [6.88, 7.08, 2.7], [3.55, 1.77, 6.23]]}}, "density": {"method": "The volume that VASP's r²SCAN+rVV10 gave after the learned potential's quench.", "known_error": "It was 4% from the measured density (root mean square) in 45 oxide glasses and dense films.", "g_per_cm3": 2.98}, "thermal_conductivity": {"method": "Calculated by the harmonic theory of Allen and Feldman, in r²SCAN+rVV10 without spin, by our plane-wave PAW DFT code. That relaxed the cell's atoms again at its volume, to 0.003 eV/Å, and found its force constants by perturbation theory, at 500 eV and Γ. They were interpolated to 4×4×4 wavevectors, with the long-ranged forces of the Born charges. A mode's diffusivity sums its couplings to the others by the heat flux, and we gave that sum's delta function a Gaussian's standard deviation of 1.6 meV, which is four spacings of the lower half of the modes. The modes have Bose–Einstein statistics, and the structure is frozen at every temperature. Anharmonicity, the long free paths of sound waves, any electrons' heat and a film's interfaces are left out.", "known_error": "It usually reads low, and it failed its check on films. For about 55 bulk oxide glasses at room temperature, it gave a median 0.8 of the measured value, and 0.65 to 1.1 for eight in ten. About a quarter of those were measured as diffusivities, which we multiplied by our own heat capacities. For 19 oxide and nitride films the median was 0.8 too, but that range was 0.5 to 1.6, and it predicted the changes between one laboratory's films no better than assuming none. In–Zn and In–Ga–Zn oxides read 0.45 to 0.75, and no oxide of Hf or Zr could be checked. Other temperatures are nearly unchecked, and the cold values can be much lower still, as Si₃N₄'s was at 100 K.", "cautions": ["Some of these results are doubtful; see the notes after them."], "at_300_k_w_per_m_k": 1.54, "along_x_y_and_z_at_300_k_w_per_m_k": [1.49, 1.56, 1.56], "by_temperature_w_per_m_k": {"100 K": 0.589, "150 K": 0.944, "200 K": 1.21, "250 K": 1.4, "300 K": 1.54, "400 K": 1.72, "500 K": 1.82, "600 K": 1.88}, "notes_on_the_results": {"cautions": ["In this cell, halving or doubling the Gaussian changes the value at 100 K by 15%."]}}, "dielectric_response": {"method": "Perturbation theory in r²SCAN+rVV10 by our DFT code, on a shifted 2×2×2 mesh, with the ions' part from the harmonic modes at Γ. One soft mode can dominate that part in a cell.", "known_error": "These weren't themselves checked against measurements. In 356 oxide cells both constants were a median 2% above those of a method in VASP, whose static constant erred by about 25% against measured oxides. That one was 1.6 to 1.8 times too high for five of nine films with much La or Zr, and only 0.4 to 0.6 of the four highest measured constants, those of Nb₂O₅, SrTa₂O₆, LaLuO₃ and a bismuth borate.", "electronic_dielectric_constant": 3.52, "static_dielectric_constant": 8.68, "mean_born_charges_e": {"Al": 2.6, "Mg": 1.87, "N": -2.32, "O": -2.03}}, "notes_on_the_results": {"remarks": ["1 of the 6 melts showed Bragg peaks at first, and ended amorphous only when cooled again, faster."]}, "run_times": ["r²SCAN+rVV10 relaxation, perturbation theory with a field and Allen–Feldman sums in our DFT code (100 atoms): 342 s on 16 vCPUs (AMD EPYC)."]}